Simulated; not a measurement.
{"material": "Si₀.₅Ge₀.₅/Si₀.₁₅₆₂₅Ge₀.₈₄₃₇₅ on Si₀.₅Ge₀.₅(001)", "family": "junctions of silicon, germanium and tin", "design": {"substrate": "Si0.5Ge0.5", "face": "001", "first": "Si0.5Ge0.5", "second": "Si0.15625Ge0.84375"}, "junction": "Si₀.₅Ge₀.₅/Si₀.₁₅₆₂₅Ge₀.₈₄₃₇₅ on Si₀.₅Ge₀.₅(001)", "substrate": "Si0.5Ge0.5", "face": "001", "method": "VASP. Each layer is strained to the substrate's lattice and relaxed in r²SCAN+rVV10. Its band edges are HSE06's, plus the shift that spin–orbit coupling gives the valence edge in r²SCAN. A superlattice of the two, relaxed in r²SCAN, lines them up. An alloy's conduction edge is the centre of its lowest unfolded valley. Its valence edge comes from the centre of its cell's three top levels, split again by the standard three-band formula, with its parents' calculated splitting under this strain and the cell's own strength of spin–orbit coupling.", "check_against_measurements": {"summary": "Against 19 measured junctions on (001), the barrier for holes missed by 0.10 eV on average, which passed narrowly. Most were measured by only one laboratory each, 17 have pure silicon as one side, and only three differ in tin, by up to 10%. The four barriers for electrons all join silicon to alloys with at most 35% germanium, so those in germanium-rich or tin alloys are unchecked, as are junctions of germanium with its tin alloys, the (110) face and the gaps.", "properties": {"barrier for holes": {"bar": "met", "least_change_taken_as_resolved": "0.2 eV"}, "barrier for electrons": {"bar": "missed, with only four measured junctions against the six needed, though those were 0.05 eV off on average", "least_change_taken_as_resolved": "0.2 eV"}}}, "limits": "The atoms are at rest and the interfaces abrupt. Each layer is taken as coherent and uniform, whether or not it could be grown so. This method's gaps are mostly too small, by up to about 0.3 eV in cubic III–V compounds, 0.5 in cubic II–VI ones and 0.9 in ZnO, so it can close a narrow gap that is really open. Against the centre of the top levels in cells of 256 atoms, in r²SCAN without spin–orbit coupling, an alloy's valence edge was mostly within 0.04 eV, but up to 0.12 too low in alloys of very unlike anions, whose highest, partly localised level lay up to 0.18 above it. The small cell also mixes the valleys, so the conduction edge can lie 0.3 eV above the cell's lowest level, and is then uncertain by about 0.1.", "definition": "A barrier is the step in energy that a carrier meets in passing from the first layer into the second, as the mean of the superlattice's two interfaces. For electrons it is the second layer's conduction edge less the first's, and for holes the first layer's valence edge less the second's.", "barriers_eV": {"HSE06": {"electrons": 0.188, "holes": -0.335}, "HSE06 with spin–orbit coupling": {"electrons": 0.188, "holes": -0.361}}, "alignment_as_calculated": "of type II, with electrons in the first layer and holes in the second, whose edges lie 0.61 eV apart, though its smaller barrier is near enough to zero for the method's error to change the type", "first_layer": {"material": "Si0.5Ge0.5", "cell": "one special quasirandom structure of 32 atoms", "unstrained_a_by_Vegards_law_A": 5.541, "mean_strain_in_plane_percent": 0.0, "strain_along_growth_axis_percent": -0.26, "mean_tensile_stress_in_plane_GPa": 0.2, "mean_bond_lengths_A": {"Ge–Ge": 2.439, "Si–Ge": 2.396, "Si–Si": 2.359}, "band_gap_eV": {"HSE06": 1.027, "HSE06 with spin–orbit coupling": 0.968}, "HSE06_valleys_above_conduction_edge_eV": {"Δ": [0.06, 0.06, 0.0], "X": [0.2, 0.2, 0.13], "L": [0.46, 0.46, 0.46, 0.46], "Γ": [1.49]}, "splitting_of_top_two_valence_bands_from_its_parents_under_this_strain_eV": 0.0, "small_cells_own_highest_level_above_the_valence_edge_eV": 0.003, "structure_before_relaxing": {"cell_A": [[7.836, 0.0, 0.0], [0.0, 7.836, 0.0], [0.0, 0.0, 11.082]], "symbols": ["Ge", "Si", "Ge", "Ge", "Ge", "Ge", "Si", "Ge", "Si", "Si", "Si", "Ge", "Si", "Ge", "Ge", "Ge", "Ge", "Si", "Si", "Si", "Ge", "Ge", "Ge", "Si", "Si", "Si", "Ge", "Si", "Si", "Ge", "Si", "Si"], "positions_A": [[0.0, 0.0, 0.693], [1.959, 0.0, 2.078], [1.959, 1.959, 3.463], [0.0, 1.959, 4.848], [0.0, 0.0, 6.234], [1.959, 0.0, 7.619], [1.959, 1.959, 9.004], [0.0, 1.959, 10.389], [0.0, 3.918, 0.693], [1.959, 3.918, 2.078], [1.959, 5.877, 3.463], [0.0, 5.877, 4.848], [0.0, 3.918, 6.234], [1.959, 3.918, 7.619], [1.959, 5.877, 9.004], [0.0, 5.877, 10.389], [3.918, 0.0, 0.693], [5.877, 0.0, 2.078], [5.877, 1.959, 3.463], [3.918, 1.959, 4.848], [3.918, 0.0, 6.234], [5.877, 0.0, 7.619], [5.877, 1.959, 9.004], [3.918, 1.959, 10.389], [3.918, 3.918, 0.693], [5.877, 3.918, 2.078], [5.877, 5.877, 3.463], [3.918, 5.877, 4.848], [3.918, 3.918, 6.234], [5.877, 3.918, 7.619], [5.877, 5.877, 9.004], [3.918, 5.877, 10.389]]}, "structure_after_relaxing": {"cell_A": [[7.836, 0.0, 0.0], [0.0, 7.836, 0.0], [0.0, 0.0, 11.053]], "symbols": ["Ge", "Si", "Ge", "Ge", "Ge", "Ge", "Si", "Ge", "Si", "Si", "Si", "Ge", "Si", "Ge", "Ge", "Ge", "Ge", "Si", "Si", "Si", "Ge", "Ge", "Ge", "Si", "Si", "Si", "Ge", "Si", "Si", "Ge", "Si", "Si"], "positions_A": [[0.0, -0.0, 0.748], [1.976, -0.028, 2.099], [1.989, 1.974, 3.428], [-0.031, 1.99, 4.814], [-0.0, 0.0, 6.221], [1.977, 0.031, 7.628], [1.989, 1.977, 9.006], [0.031, 1.989, 10.385], [0.0, 3.918, 0.743], [1.973, 3.946, 2.046], [1.99, 5.862, 3.428], [0.031, 5.846, 4.814], [-0.0, 3.918, 6.218], [1.974, 3.888, 7.569], [1.989, 5.86, 9.006], [-0.031, 5.847, 10.385], [3.918, 0.0, 0.689], [5.86, 0.028, 2.099], [5.847, 1.974, 3.428], [3.946, 1.989, 4.813], [3.918, -0.0, 6.162], [5.859, -0.031, 7.628], [5.848, 1.976, 9.006], [3.89, 1.989, 10.383], [3.918, 3.918, 0.689], [5.863, 3.89, 2.046], [5.847, 5.862, 3.428], [3.89, 5.847, 4.813], [3.918, 3.918, 6.164], [5.862, 3.948, 7.569], [5.847, 5.859, 9.006], [3.946, 5.847, 10.383]]}}, "second_layer": {"material": "Si0.15625Ge0.84375", "cell": "one special quasirandom structure of 32 atoms", "unstrained_a_by_Vegards_law_A": 5.616, "mean_strain_in_plane_percent": -1.34, "strain_along_growth_axis_percent": 0.86, "mean_tensile_stress_in_plane_GPa": -2.0, "mean_bond_lengths_A": {"Ge–Ge": 2.43, "Si–Ge": 2.39, "Si–Si": 2.352}, "band_gap_eV": {"HSE06": 0.88, "HSE06 with spin–orbit coupling": 0.794}, "HSE06_valleys_above_conduction_edge_eV": {"Δ": [0.0, 0.0, 0.19], "L": [0.09, 0.11, 0.1, 0.1], "X": [0.13, 0.14, 0.32], "Γ": [0.63]}, "splitting_of_top_two_valence_bands_from_its_parents_under_this_strain_eV": 0.095, "small_cells_own_highest_level_above_the_valence_edge_eV": -0.002, "structure_before_relaxing": {"cell_A": [[7.836, 0.0, 0.0], [0.0, 7.836, 0.0], [0.0, 0.0, 11.375]], "symbols": ["Si", "Ge", "Ge", "Ge", "Si", "Ge", "Ge", "Ge", "Ge", "Ge", "Ge", "Ge", "Si", "Ge", "Ge", "Ge", "Ge", "Ge", "Si", "Si", "Ge", "Ge", "Ge", "Ge", "Ge", "Ge", "Ge", "Ge", "Ge", "Ge", "Ge", "Ge"], "positions_A": [[0.0, 0.0, 0.711], [1.959, 0.0, 2.133], [1.959, 1.959, 3.555], [0.0, 1.959, 4.976], [0.0, 0.0, 6.398], [1.959, 0.0, 7.82], [1.959, 1.959, 9.242], [0.0, 1.959, 10.664], [0.0, 3.918, 0.711], [1.959, 3.918, 2.133], [1.959, 5.877, 3.555], [0.0, 5.877, 4.976], [0.0, 3.918, 6.398], [1.959, 3.918, 7.82], [1.959, 5.877, 9.242], [0.0, 5.877, 10.664], [3.918, 0.0, 0.711], [5.877, 0.0, 2.133], [5.877, 1.959, 3.555], [3.918, 1.959, 4.976], [3.918, 0.0, 6.398], [5.877, 0.0, 7.82], [5.877, 1.959, 9.242], [3.918, 1.959, 10.664], [3.918, 3.918, 0.711], [5.877, 3.918, 2.133], [5.877, 5.877, 3.555], [3.918, 5.877, 4.976], [3.918, 3.918, 6.398], [5.877, 3.918, 7.82], [5.877, 5.877, 9.242], [3.918, 5.877, 10.664]]}, "structure_after_relaxing": {"cell_A": [[7.836, 0.0, 0.0], [0.0, 7.836, 0.0], [0.0, 0.0, 11.329]], "symbols": ["Si", "Ge", "Ge", "Ge", "Si", "Ge", "Ge", "Ge", "Ge", "Ge", "Ge", "Ge", "Si", "Ge", "Ge", "Ge", "Ge", "Ge", "Si", "Si", "Ge", "Ge", "Ge", "Ge", "Ge", "Ge", "Ge", "Ge", "Ge", "Ge", "Ge", "Ge"], "positions_A": [[-0.005, 0.008, 0.722], [1.931, 0.006, 2.115], [1.974, 1.954, 3.57], [-0.027, 1.959, 4.979], [-0.003, 0.005, 6.366], [1.936, 0.008, 7.753], [1.947, 1.955, 9.197], [-0.0, 1.931, 10.643], [-0.006, 3.909, 0.72], [1.958, 3.912, 2.136], [1.945, 5.881, 3.546], [-0.001, 5.877, 5.004], [-0.003, 3.913, 6.366], [1.932, 3.911, 7.759], [1.95, 5.881, 9.192], [-0.004, 5.905, 10.65], [3.922, 0.004, 0.715], [5.904, 0.032, 2.137], [5.864, 1.954, 3.569], [3.944, 1.955, 4.928], [3.923, 0.031, 6.343], [5.901, 0.003, 7.759], [5.889, 1.955, 9.197], [3.918, 1.958, 10.608], [3.923, 3.914, 0.715], [5.877, 3.886, 2.162], [5.89, 5.882, 3.546], [3.918, 5.882, 4.949], [3.923, 3.887, 6.343], [5.905, 3.915, 7.766], [5.886, 5.881, 9.193], [3.922, 5.878, 10.614]]}}, "superlattice_before_relaxing": {"cell_A": [[7.836, 0.0, 0.0], [0.0, 7.836, 0.0], [0.0, 0.0, 33.572]], "symbols": ["Ge", "Si", "Ge", "Ge", "Ge", "Ge", "Si", "Ge", "Si", "Si", "Si", "Ge", "Si", "Ge", "Ge", "Ge", "Ge", "Si", "Si", "Si", "Ge", "Ge", "Ge", "Si", "Si", "Si", "Ge", "Si", "Si", "Ge", "Si", "Si", "Ge", "Si", "Ge", "Ge", "Si", "Si", "Si", "Ge", "Ge", "Si", "Si", "Si", "Si", "Si", "Ge", "Si", "Si", "Ge", "Ge", "Ge", "Si", "Ge", "Ge", "Ge", "Ge", "Ge", "Ge", "Ge", "Si", "Ge", "Ge", "Ge", "Ge", "Ge", "Si", "Si", "Ge", "Ge", "Ge", "Ge", "Ge", "Ge", "Ge", "Ge", "Ge", "Ge", "Ge", "Ge", "Si", "Ge", "Ge", "Ge", "Ge", "Ge", "Ge", "Ge", "Ge", "Ge", "Si", "Si", "Ge", "Ge", "Ge", "Ge"], "positions_A": [[0.0, 7.836, 0.748], [1.976, 7.808, 2.099], [1.989, 1.974, 3.428], [7.806, 1.99, 4.814], [7.836, 0.0, 6.221], [1.977, 0.031, 7.628], [1.989, 1.977, 9.006], [0.031, 1.989, 10.385], [0.0, 3.918, 0.743], [1.973, 3.946, 2.046], [1.99, 5.862, 3.428], [0.031, 5.846, 4.814], [0.0, 3.918, 6.218], [1.974, 3.888, 7.569], [1.989, 5.86, 9.006], [7.805, 5.847, 10.385], [3.918, 0.0, 0.689], [5.86, 0.028, 2.099], [5.847, 1.974, 3.428], [3.946, 1.989, 4.813], [3.918, 0.0, 6.162], [5.859, 7.806, 7.628], [5.848, 1.976, 9.006], [3.89, 1.989, 10.383], [3.918, 3.918, 0.689], [5.863, 3.89, 2.046], [5.847, 5.862, 3.428], [3.89, 5.847, 4.813], [3.918, 3.918, 6.164], [5.862, 3.948, 7.569], [5.847, 5.859, 9.006], [3.946, 5.847, 10.383], [0.0, 7.836, 11.801], [1.976, 7.808, 13.152], [1.989, 1.974, 14.48], [7.806, 1.99, 15.867], [0.0, 3.918, 11.795], [1.973, 3.946, 13.099], [1.99, 5.862, 14.481], [0.031, 5.846, 15.867], [3.918, 0.0, 11.742], [5.86, 0.028, 13.152], [5.847, 1.974, 14.481], [3.946, 1.989, 15.866], [3.918, 3.918, 11.742], [5.863, 3.89, 13.099], [5.847, 5.862, 14.48], [3.89, 5.847, 15.866], [7.831, 0.008, 17.301], [1.931, 0.006, 18.694], [1.974, 1.954, 20.149], [7.809, 1.959, 21.558], [7.833, 0.005, 22.945], [1.936, 0.008, 24.332], [1.947, 1.955, 25.776], [7.836, 1.931, 27.222], [7.83, 3.909, 17.299], [1.958, 3.912, 18.715], [1.945, 5.881, 20.125], [7.835, 5.877, 21.583], [7.833, 3.913, 22.945], [1.932, 3.911, 24.338], [1.95, 5.881, 25.771], [7.832, 5.905, 27.229], [3.922, 0.004, 17.294], [5.904, 0.032, 18.716], [5.864, 1.954, 20.148], [3.944, 1.955, 21.507], [3.923, 0.031, 22.922], [5.901, 0.003, 24.338], [5.889, 1.955, 25.776], [3.918, 1.958, 27.187], [3.923, 3.914, 17.294], [5.877, 3.886, 18.741], [5.89, 5.882, 20.125], [3.918, 5.882, 21.528], [3.923, 3.887, 22.922], [5.905, 3.915, 24.345], [5.886, 5.881, 25.772], [3.922, 5.878, 27.193], [7.831, 0.008, 28.629], [1.931, 0.006, 30.022], [1.974, 1.954, 31.478], [7.809, 1.959, 32.887], [7.83, 3.909, 28.628], [1.958, 3.912, 30.044], [1.945, 5.881, 31.454], [7.835, 5.877, 32.911], [3.922, 0.004, 28.623], [5.904, 0.032, 30.045], [5.864, 1.954, 31.477], [3.944, 1.955, 32.836], [3.923, 3.914, 28.623], [5.877, 3.886, 30.069], [5.89, 5.882, 31.454], [3.918, 5.882, 32.857]]}, "superlattice_after_relaxing": {"cell_A": [[7.836, 0.0, 0.0], [0.0, 7.836, 0.0], [0.0, 0.0, 33.572]], "symbols": ["Ge", "Si", "Ge", "Ge", "Ge", "Ge", "Si", "Ge", "Si", "Si", "Si", "Ge", "Si", "Ge", "Ge", "Ge", "Ge", "Si", "Si", "Si", "Ge", "Ge", "Ge", "Si", "Si", "Si", "Ge", "Si", "Si", "Ge", "Si", "Si", "Ge", "Si", "Ge", "Ge", "Si", "Si", "Si", "Ge", "Ge", "Si", "Si", "Si", "Si", "Si", "Ge", "Si", "Si", "Ge", "Ge", "Ge", "Si", "Ge", "Ge", "Ge", "Ge", "Ge", "Ge", "Ge", "Si", "Ge", "Ge", "Ge", "Ge", "Ge", "Si", "Si", "Ge", "Ge", "Ge", "Ge", "Ge", "Ge", "Ge", "Ge", "Ge", "Ge", "Ge", "Ge", "Si", "Ge", "Ge", "Ge", "Ge", "Ge", "Ge", "Ge", "Ge", "Ge", "Si", "Si", "Ge", "Ge", "Ge", "Ge"], "positions_A": [[-0.004, 7.843, 0.747], [1.973, 7.825, 2.096], [1.985, 1.976, 3.437], [7.803, 1.992, 4.822], [7.837, -0.004, 6.222], [1.977, 0.031, 7.634], [1.99, 1.98, 9.013], [0.032, 1.993, 10.394], [-0.004, 3.91, 0.727], [1.974, 3.927, 2.029], [1.992, 5.859, 3.404], [0.037, 5.844, 4.805], [0.001, 3.921, 6.219], [1.974, 3.888, 7.571], [1.989, 5.858, 9.013], [7.804, 5.844, 10.393], [3.924, 0.033, 0.704], [5.864, 0.027, 2.107], [5.85, 1.976, 3.429], [3.948, 1.99, 4.813], [3.917, -0.002, 6.161], [5.859, 7.803, 7.633], [5.847, 1.978, 9.013], [3.889, 1.994, 10.394], [3.924, 3.886, 0.676], [5.863, 3.889, 2.04], [5.846, 5.859, 3.427], [3.886, 5.845, 4.806], [3.917, 3.919, 6.163], [5.862, 3.951, 7.57], [5.845, 5.857, 9.014], [3.946, 5.842, 10.392], [0.001, 7.835, 11.804], [1.978, 7.803, 13.152], [1.989, 1.962, 14.483], [7.81, 1.935, 15.871], [0.001, 3.92, 11.812], [1.969, 3.952, 13.126], [1.986, 5.875, 14.51], [0.017, 5.901, 15.897], [3.916, -0.002, 11.741], [5.857, 0.029, 13.146], [5.846, 1.962, 14.49], [3.941, 1.963, 15.868], [3.917, 3.92, 11.765], [5.866, 3.89, 13.12], [5.849, 5.875, 14.487], [3.902, 5.873, 15.88], [7.829, 0.013, 17.286], [1.937, 0.014, 18.668], [1.979, 1.952, 20.138], [7.807, 1.958, 21.541], [7.833, 0.005, 22.932], [1.933, 0.009, 24.326], [1.944, 1.954, 25.774], [7.836, 1.929, 27.228], [7.829, 3.905, 17.296], [1.965, 3.905, 18.699], [1.949, 5.883, 20.1], [7.838, 5.878, 21.563], [7.833, 3.913, 22.932], [1.929, 3.91, 24.333], [1.948, 5.883, 25.769], [7.831, 5.906, 27.235], [3.923, 0.006, 17.247], [5.897, 0.029, 18.695], [5.859, 1.953, 20.129], [3.946, 1.953, 21.5], [3.922, 0.031, 22.917], [5.904, 0.003, 24.331], [5.892, 1.954, 25.774], [3.918, 1.957, 27.184], [3.924, 3.913, 17.257], [5.869, 3.89, 18.726], [5.886, 5.884, 20.113], [3.915, 5.883, 21.518], [3.923, 3.888, 22.915], [5.908, 3.915, 24.339], [5.889, 5.883, 25.769], [3.923, 5.88, 27.19], [7.831, 0.008, 28.643], [1.935, 0.003, 30.037], [1.981, 1.96, 31.485], [7.814, 1.982, 32.883], [7.831, 3.91, 28.635], [1.963, 3.915, 30.048], [1.953, 5.876, 31.473], [7.829, 5.853, 32.911], [3.922, 0.004, 28.628], [5.901, 0.034, 30.06], [5.858, 1.96, 31.491], [3.94, 1.975, 32.864], [3.923, 3.914, 28.618], [5.873, 3.885, 30.071], [5.884, 5.876, 31.461], [3.926, 5.86, 32.888]]}, "run_times": ["r²SCAN+rVV10 relaxation of a strained layer in VASP, 2 runs (32 atoms): 937 to 2,492 s each on 16 vCPUs (AMD EPYC).", "r²SCAN and HSE06 levels of a strained layer in VASP, 2 runs (32 atoms): 923 to 2,894 s each on 16 vCPUs (AMD EPYC).", "r²SCAN levels of a strained layer, without and with spin–orbit coupling, in VASP, 2 runs (32 atoms): 736 to 814 s each on 16 vCPUs (AMD EPYC, Intel Xeon).", "r²SCAN relaxation of the superlattice in VASP (96 atoms): 1,539 s on 60 vCPUs (Intel Xeon)."]}